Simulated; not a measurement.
{"formula": "Ca2Rh2As", "space_group": "C2/c", "property": "optical response and colour of a metal", "method": {"name": "r²SCAN", "program": "dft", "known_error": "In our tests on 21 metals, its reflectance near 633 nm missed the measured one by 4 percentage points in the median, but by 19 to 28 in copper, TiN and AuAl₂, and in an earlier test by 38 in VN."}, "notes": ["The spectrum is that of independent particles, without local fields or spin–orbit coupling. The free electrons' damping isn't calculated, but taken as 0.1 eV. The transitions between bands are smeared by 0.1 eV, and their lifetimes, which would smooth peaks and dips, are left out.", "A reflectance is a flat surface's at normal incidence, and the colour is that of its mirror reflection in daylight. They and ε are means over polarisations. The film is free-standing and has that mean ε, and the sunlight is AM1.5G. The sphere is far smaller than the wavelength, and a value for a range is a mean over photon energy.", "The lowest plasmon is taken as the first energy at which ε₁ rises through zero with an ε₂ under 2, or under 5 if that zero is sharp. The strongest peak of energy loss can lie far higher. Over 8 eV ε₁ often grazes zero, so the plasmon can be many eV wide, and another zero could have counted. Its energy hasn't been tested against measurement."], "values": {"unscreened_plasma_energy_of_free_electrons_eV": 2.25, "least_unscreened_plasma_energy_over_polarisations_eV": 1.41, "polarisation_of_plasmon_and_onset": "in the direction in which the crystal conducts best", "lowest_plasmon_eV": 11.19, "interband_onset_eV": null, "reflectance_percent": {"450 nm": 45, "550 nm": 50, "633 nm": 54, "650 nm": 54}, "permittivity_at_633_nm": {"ε1": -0.89, "ε2": 17}, "interband_ε2": {"0.5 eV": 36, "0.75 eV": 34, "1 eV": 28, "1.25 eV": 23, "1.5 eV": 21, "2 eV": 16, "3 eV": 11, "5 eV": 5.3}, "plasmonic_quality_−ε1/ε2_at_633_nm": 0.05, "colour_CIELAB": {"L*": 76, "a*": 1, "b*": 5, "C*": 5}, "sunlight_absorbed_by_an_opaque_piece_percent": 49, "daylight_through_a_10_nm_film_percent": 32, "width_of_hyperbolic_range_eV": 0.0, "absorption_of_a_small_sphere_in_water_um2_per_um3": {"400 to 700 nm": 18, "700 to 1350 nm": 4.2}, "mean_interband_ε2_from_800_to_2500_nm": 28}, "structure": {"cell": {"a": 9.7, "b": 5.642, "c": 7.59, "beta": 101.94}, "sites": [["Ca", "8f", 0.149, 0.1335, 0.1485], ["Rh", "8f", 0.1263, 0.3649, 0.5029], ["As", "4e", 0, 0.6069, 0.25]], "relaxed_in": "r²SCAN", "starting_structure": "a calculated one from the Open Quantum Materials Database"}, "ground_state": {"method": "r²SCAN", "program": "dft", "energy_above_hull_meV_per_atom": 56, "magnetic_order": "none"}, "notes_on_the_results": {"notes": ["The free electrons' plasma energy is 2.25 eV (3.2 at 13° from c, 1.7 at 25° from a and 1.4 along b). The plasmon is given for light polarised in the direction in which the crystal conducts best. That polarisation's ε₁ first rises through zero at 0.35 eV, but with an ε₂ of 78 that is too damped to count as a plasmon. The lowest zero that is sharp, or has little loss, is the plasmon at 11.19 eV.", "Up to 8 eV, the mean ε₂ of the transitions between bands has a local peak of 39 at 0.6 eV. For light polarised in the direction in which the crystal conducts best, the ε₂ of the transitions between bands is already over 1 at 0.3 eV, the lowest energy that is looked at, so no onset is given. A clear window, in which it stays under 1 just above the plasmon, is looked for only where the plasmon lies under 5 eV.", "At 633 nm, by axis, ε is −14 + 18i along c, 4.0 + 17i perpendicular to the bc plane and 6.9 + 15i along b. Depending on the polarisation, the reflectance runs from 43 to 70%, a contrast of 26 points by the unrounded values.", "The absorption of a small sphere of it in water has no strong, clear peak between 0.5 and 5 eV, but rises to 74 μm² per μm³ by 5 eV. The sphere's plasmon needs ε₁ near −3.5 and a small ε₂.", "From 0.70 eV to 3.88 eV, ε₁ is negative for one polarisation and positive for another, and that is the widest of several such stretches. But to count as hyperbolic it has to be larger in size than ε₂ in both, and no such range is 0.05 eV wide. Within that stretch it comes nearest at 1.64 eV, where ε is −14 + 26i at 12° from c and 13 + 18i along b."]}, "run_times": {"this_property": ["r²SCAN single point with independent-particle optics (10 atoms, 300 k-points, 150-point k-mesh for the optics, 169 bands, k·p interpolation between the k-points): 83 s on 16 vCPUs (AMD EPYC)."]}}